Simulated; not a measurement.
{"subject": "Segregation of Ru in place of Si to the Σ11 (113)[1-10] symmetric tilt boundary of CoSi2 (fluorite)", "series": ["Guests in place of Si at the Σ11 (113)[1-10] symmetric tilt boundary of CoSi2 (fluorite), in which the guest changes", "Ru in place of Si at the grain boundaries of CoSi2 (fluorite), in which the boundary changes"], "method": "Plane-wave PAW r²SCAN, at a cutoff of 510 eV, with no spin–orbit coupling, zero-point energy or entropy. The periodic cell has 180 sites and one guest for every 0.94 nm² of the boundary, 8.4 Å from its images. Its size is fixed, and its second boundary, whose atoms are held, is 12.1 Å away. The learned potential PET-MAD proposed forms at the boundary from 94 starts. r²SCAN relaxed 7 of those forms, mostly the likeliest to be lowest. The perfect crystal, in a cell of 96 sites, was searched likewise. Throughout, the perfect crystal included, the guest replaces one Si atom. It may prefer another sort of site, which isn't compared here. A guest beside a vacancy wasn't tried, and a large one may lie lower there. Relaxations ran to 0.015 eV/Å, looser than the program's default, on 4 k-points with a Gaussian smearing of 0.25 eV. Each energy is a single point on 25 k-points, at a smearing of 0.15 eV, with a search for lower electronic states, extrapolated to no smearing. In those the program solves a few k-points and interpolates to the rest, which isn't its default, and the search's trials take a coarser mesh. The other cells' meshes are about as dense. The other methods are such single points on r²SCAN's lowest structures, scaled to their own volume of CoSi2: PBEsol (390 eV, lengths × 0.9993) and RPBE (390 eV, lengths × 1.0144). Neighbours are an element's atoms up to 1.25 times as far as its nearest. A segregation energy is a form's energy less that of the guest's lowest form in the perfect crystal, so a negative one means that the boundary binds it. Whether the guest would dissolve or precipitate isn't tested.", "known_errors": "In our tests on 6 cases in conducting compounds, twice the area moved the lowest segregation energy by 0.03 eV on average (3% of the mean size, and at most 0.05 eV), and the change in the work of separation by 0.02 eV on average (2% of the mean size, and at most 0.03 eV). Harder searches on other potentials found a form over 0.05 eV lower, in the bulk or at the boundary, in 1 of 20 random cases, and on the faces in 1 of 20. The wider cells were of NiAl, RuAl and TiN, the searches were in those, ZrN and TaN, and neither had a silicide or an antisite. ", "lab_check": "Too few measurements could be compared to pass or fail our segregation energies in conducting compounds. Against the only one, a loosely measured free energy in NiAl, r²SCAN bound the guest too strongly, by 438% of the measured size.", "clean_boundary": {"method": "r²SCAN", "crystal": "fluorite", "sigma": 11, "disorientation_deg": 50.48, "energy_J_m2": 1.024, "excess_volume_A": 0.06, "work_of_separation_J_m2": 3.26, "roomiest_hole_radius_A": 2.29, "roomiest_hole_radius_in_the_bulk_A": 2.3, "repeat_in_coincidence_cells": 2, "found_by": "A search of 2,272 trials on interatomic potentials, ranked by the learned PET-MAD, varied the grains' slide, the boundary's number of atoms and its repeat, at the crystal's composition. r²SCAN relaxed the lowest candidates, and this is the lowest of those that ended soundly, or the simplest that ties with it."}, "in_the_perfect_crystal": [{"form": "in place of Si", "r²SCAN": {"site_without_the_guest": {"neighbours": "4 Co at a mean 2.30 Å and 6 Si at a mean 2.66 Å", "Voronoi_volume_A3": 13.5}, "guest_to_neighbours_A": {"Co": [2.3, 2.31, 2.31, 2.31], "Si": [2.68, 2.68, 2.68, 2.68, 2.68, 2.68]}, "guest_Voronoi_volume_A3": 13.7, "largest_move_of_the_host_A": 0.03, "guest_Bader_charge_e": -0.09, "guest_Hirshfeld_moment_muB": 0.0}, "PBEsol": {"guest_Hirshfeld_moment_muB": 0.0}, "RPBE": {"guest_Hirshfeld_moment_muB": 0.0}}], "at_the_boundary": [{"form": "off its site, 1.1 Å from the plane, with one Si site left empty 2.2 Å away", "such_places_per_nm2": 2.13, "r²SCAN": {"site_without_the_guest": {"neighbours": "3 Co at a mean 2.32 Å and 6 Si at a mean 2.57 Å", "Voronoi_volume_A3": 13.5}, "guest_off_that_site_A": 2.19, "guest_to_neighbours_A": {"Si": [2.4, 2.41, 2.41, 2.44, 2.45, 2.45, 2.8], "Co": [2.69, 2.7, 2.74, 2.83, 2.85]}, "guest_Voronoi_volume_A3": 12.8, "largest_move_of_the_host_A": 0.49, "guest_Bader_charge_e": -0.82, "guest_Hirshfeld_moment_muB": 0.0, "segregation_energy_eV": -1.0}, "PBEsol": {"guest_Hirshfeld_moment_muB": 0.0}, "RPBE": {"guest_Hirshfeld_moment_muB": 0.0}}, {"form": "off its site, 1.1 Å from the plane, with one Si site left empty 2.3 Å away", "such_places_per_nm2": 2.13, "r²SCAN": {"site_without_the_guest": {"neighbours": "3 Co at a mean 2.28 Å and 4 Si at a mean 2.46 Å", "Voronoi_volume_A3": 13.2}, "guest_off_that_site_A": 2.29, "guest_to_neighbours_A": {"Si": [2.38, 2.38, 2.4, 2.45, 2.46, 2.47, 2.67], "Co": [2.67, 2.69, 2.7, 2.88, 2.94]}, "guest_Voronoi_volume_A3": 12.8, "largest_move_of_the_host_A": 0.41, "guest_Bader_charge_e": -0.82, "guest_Hirshfeld_moment_muB": 0.0, "segregation_energy_eV": -0.75}}, {"form": "off its site, 1.1 Å from the plane, with one Si site left empty 2.4 Å away", "such_places_per_nm2": 2.13, "r²SCAN": {"site_without_the_guest": {"neighbours": "3 Co at a mean 2.26 Å and 6 Si at a mean 2.54 Å", "Voronoi_volume_A3": 12.7}, "guest_off_that_site_A": 2.39, "guest_to_neighbours_A": {"Si": [2.39, 2.42, 2.42, 2.42, 2.43, 2.43, 2.75], "Co": [2.55, 2.63, 2.64, 2.66, 2.84, 2.87]}, "guest_Voronoi_volume_A3": 11.6, "largest_move_of_the_host_A": 0.58, "guest_Bader_charge_e": -0.86, "guest_Hirshfeld_moment_muB": 0.04, "segregation_energy_eV": -0.39}}, {"form": "in place of Si, 1.1 Å from the plane (the tightest site)", "such_places_per_nm2": 2.13, "r²SCAN": {"site_without_the_guest": {"neighbours": "4 Co at a mean 2.34 Å and 6 Si at a mean 2.54 Å", "Voronoi_volume_A3": 12.1}, "guest_to_neighbours_A": {"Si": [2.21, 2.38, 2.44, 2.59, 2.61, 2.76], "Co": [2.39, 2.4, 2.6, 2.64]}, "guest_Voronoi_volume_A3": 12.5, "largest_move_of_the_host_A": 0.27, "guest_Bader_charge_e": -0.92, "guest_Hirshfeld_moment_muB": 0.0, "segregation_energy_eV": -0.24}}, {"form": "off its site, 1.1 Å from the plane, with one Si site left empty 2.3 Å away", "such_places_per_nm2": 2.13, "r²SCAN": {"site_without_the_guest": {"neighbours": "4 Co at a mean 2.42 Å and 6 Si at a mean 2.67 Å", "Voronoi_volume_A3": 14.2}, "guest_off_that_site_A": 2.27, "guest_to_neighbours_A": {"Si": [2.39, 2.39, 2.4, 2.46, 2.47, 2.49], "Co": [2.67, 2.68, 2.76, 2.88, 2.88]}, "guest_Voronoi_volume_A3": 13.5, "largest_move_of_the_host_A": 0.21, "guest_Bader_charge_e": -0.74, "guest_Hirshfeld_moment_muB": 0.0, "segregation_energy_eV": -0.21}}, {"form": "off its site, 1.0 Å from the plane, with one Si site (the roomiest) left empty 2.3 Å away", "such_places_per_nm2": 2.13, "r²SCAN": {"site_without_the_guest": {"neighbours": "4 Co at a mean 2.33 Å and 6 Si at a mean 2.74 Å", "Voronoi_volume_A3": 14.8}, "guest_off_that_site_A": 2.32, "guest_to_neighbours_A": {"Si": [2.4, 2.41, 2.42, 2.43, 2.47, 2.52, 2.72], "Co": [2.69, 2.7, 2.75, 2.92, 3.0]}, "guest_Voronoi_volume_A3": 13.9, "largest_move_of_the_host_A": 0.33, "guest_Bader_charge_e": -0.65, "guest_Hirshfeld_moment_muB": 0.01, "segregation_energy_eV": 0.14}}], "lowest_form": {"segregation_energy_eV": {"r²SCAN": -1.0, "PBEsol": -1.18, "RPBE": -1.0}, "agreement": "The methods agree on the sign. In r²SCAN, PBEsol and RPBE the boundary binds the guest. They span 0.18 eV, or 15% of the largest."}, "cohesion": {"method": "The cell is parted at the weakest cut that was found for the clean boundary (others may be as weak) by 13 Å of vacuum, with a dipole correction, and relaxed. The change in the work of separation is the guest's energy on the faces less that in its lowest form at the boundary (Rice and Wang's measure), so a positive one strengthens it and a negative one embrittles it. This is ideal brittle parting, with no plasticity, and it matters only as far as the guest gathers there. r²SCAN relaxed 4 of the potential's forms on the faces.", "lab_check": "Too few measurements could be compared to pass or fail our changes to cohesion in conducting compounds. r²SCAN had the right sign for 0 of 2 guests that mechanical tests find to strengthen NiAl's boundaries, or for 2 of 2 with the guest left where the cut finds it. No other compound was checked.", "doubts": ["Some of these results are doubtful; see the notes after them."], "with_the_guest_in_its_lowest_form_on_or_just_under_either_face": {"form": "2.5 Å beneath the outermost plane of a face that ends in Co and Si, with one Si site left empty 2.2 Å away", "r²SCAN": {"site_without_the_guest": {"neighbours": "2 Co at a mean 2.26 Å and 4 Si at a mean 2.63 Å"}, "guest_off_that_site_A": 2.2, "guest_to_neighbours_A": {"Si": [2.36, 2.37, 2.37, 2.51, 2.51, 2.54, 2.54], "Co": [2.64, 2.66, 2.66, 2.68, 2.79]}, "guest_Voronoi_volume_A3": 13.4, "largest_move_of_the_host_A": 0.42, "guest_Bader_charge_e": -0.75, "guest_Hirshfeld_moment_muB": 0.0, "change_in_work_function_eV": -0.09, "segregation_energy_eV": -1.49}, "PBEsol": {"guest_Hirshfeld_moment_muB": 0.0}, "RPBE": {"guest_Hirshfeld_moment_muB": 0.0}, "change_in_work_of_separation_eV_per_guest": {"r²SCAN": -0.49, "PBEsol": -0.4, "RPBE": -0.4}, "at_this_coverage": {"r²SCAN": {"J_m2": -0.08, "percent_of_the_clean_work": -2.6}}, "agreement": "The methods agree on the sign. In r²SCAN, PBEsol and RPBE it lowers the work of separation of the boundary. They span 0.09 eV, or 18% of the largest."}, "with_the_guest_left_where_that_cut_finds_it": {"form": "1.1 Å beneath the outermost plane of a face that ends in Co and Si, though open to the vacuum, with one Si site left empty 2.2 Å away", "r²SCAN": {"site_without_the_guest": {"neighbours": "2 Co at a mean 2.26 Å and 4 Si at a mean 2.58 Å"}, "guest_off_that_site_A": 2.24, "guest_to_neighbours_A": {"Si": [2.36, 2.36, 2.37, 2.37, 2.41], "Co": [2.61, 2.68, 2.68, 2.74]}, "largest_move_of_the_host_A": 0.31, "guest_Bader_charge_e": -0.77, "guest_Hirshfeld_moment_muB": 0.08, "change_in_work_function_eV": -0.14, "segregation_energy_eV": -0.28}, "PBEsol": {"guest_Hirshfeld_moment_muB": 0.0}, "RPBE": {"guest_Hirshfeld_moment_muB": 0.0}, "change_in_work_of_separation_eV_per_guest": {"r²SCAN": 0.72, "PBEsol": 0.93, "RPBE": 0.72}, "at_this_coverage": {"r²SCAN": {"J_m2": 0.12, "percent_of_the_clean_work": 3.8}}, "agreement": "The methods agree on the sign. In r²SCAN, PBEsol and RPBE it raises the work of this parting, which isn't the easiest. They span 0.21 eV, or 23% of the largest."}, "notes_on_the_results": {"doubts": ["In r²SCAN, on the faces, the cell without the guest is magnetic, which may be an artefact.", "So its faces are metastable, and the value of a guest that disturbs them is unsure by up to about 0.6 eV."]}}, "structure": {"about": "The lowest form at the boundary, relaxed in r²SCAN, in Å, from the guest outwards. The boundary is normal to z.", "cell": [[9.397, 6.233, 0.0], [-5.638, 6.233, 0.0], [0.0, 0.0, 24.167]], "atoms": "Ru 0.00 0.00 0.00; Si 2.00 -0.62 1.17; Si 0.02 2.37 -0.40; Si -2.01 -0.64 1.17; Si -0.02 -1.10 -2.17; Si 1.89 0.71 -1.38; Si -1.93 0.75 -1.32; Co 1.96 -1.54 -1.00; Co -1.97 -1.56 -0.98; Co -0.02 1.29 -2.42; Si 0.01 -2.16 1.78; Co -1.93 1.72 1.16; Co 1.93 1.78 1.10; Si 0.00 2.15 2.55; Co 3.78 0.14 -0.16; Co -3.80 0.16 -0.15; Si -1.91 0.56 3.41; Si 1.88 0.58 3.43; Co 1.86 -1.71 3.13; Co -1.87 -1.77 3.11; Si 1.70 -3.76 -0.40; Si -1.81 -3.88 -0.34; Si 3.73 -2.35 -0.01; Si -3.75 -2.32 0.00; Si 1.86 -2.70 -2.99; Si -1.89 -2.69 -2.98; Si 3.73 2.40 -0.46; Si 1.88 4.06 0.01; Si -0.02 -1.18 4.32; Si -0.01 0.15 -4.48; Si -3.77 -1.03 -2.27; Si 3.77 -1.04 -2.28; Si -1.91 1.83 -3.69; Si 1.88 1.84 -3.70; Co 0.04 -4.49 1.10; Si -0.01 3.53 -2.99; Co 3.79 1.29 -2.45; Co -3.83 1.29 -2.43; Co -0.01 1.12 4.58; Co -0.01 -2.14 -4.21; Co -0.03 4.66 -0.94; Si 1.88 3.87 2.24; Si 3.75 -2.44 2.26; Si -3.78 -2.44 2.26; Si 3.74 2.20 2.62; Si -1.84 -4.06 2.49; Si -3.82 2.23 2.59; Co -0.02 4.49 3.17; Si 5.50 -0.67 1.18; Si -5.54 -0.65 1.18; Si -0.02 -4.39 -3.71; Co -1.89 -4.93 -2.45; Si -3.73 -1.14 4.40; Si 3.76 0.15 -4.52; Si 3.74 -1.14 4.40; Si -3.78 0.17 -4.51; Co -5.62 -1.55 -0.95; Si 5.74 0.76 -1.20; Co 5.56 1.71 1.12; Si -5.75 0.75 -1.23; Si 1.87 -1.57 -5.40; Si -1.89 -1.57 -5.41; Si 3.76 3.54 -3.00; Si 1.86 5.25 -2.21; Co 1.87 0.74 -5.68; Co -1.89 0.73 -5.69; Co 3.75 -2.17 -4.22; Co -3.77 1.13 4.60; Co -3.77 -2.14 -4.23; Co 3.76 1.13 4.62; Co 1.87 4.09 -4.18; Si 1.85 -2.84 5.13; Si -1.88 -2.84 5.14; Si -0.02 3.38 5.17; Si 1.86 1.70 5.84; Si -1.89 1.68 5.85; Si 5.64 0.58 3.40; Si -5.66 0.61 3.38; Si -0.02 0.02 6.65; Co -5.63 -1.69 3.19; Co -0.01 -2.28 6.36; Si 1.86 5.10 4.40; Si 5.64 1.85 -3.72; Si -0.01 1.30 -6.89; Si -0.02 -3.24 -6.22; Co -1.89 -5.08 4.57; Si 0.00 4.66 -5.41; Si 1.86 2.99 -6.21; Si -1.88 2.98 -6.23; Si 3.76 3.39 5.17; Si -0.01 -4.53 5.83; Si -3.77 0.02 6.67; Si 3.76 0.01 6.68; Co 1.87 3.95 6.37; Co 3.74 -2.30 6.37; Co -3.75 -2.28 6.37; Si -1.89 -6.07 -4.51; Si 1.86 -0.40 -7.66; Si -1.88 -0.40 -7.67; Si 1.86 -1.71 7.54; Si 3.74 1.29 -6.91; Si -3.76 -3.25 -6.23; Si -1.88 -1.71 7.56; Si -3.77 1.29 -6.91; Si -5.66 -1.57 -5.40; Co 5.63 0.73 -5.71; Co -5.65 0.74 -5.70; Co 1.87 0.60 7.85; Co -1.89 0.58 7.88; Co 1.87 -2.68 -7.48; Co -1.89 -2.69 -7.51; Co 0.00 3.54 -7.50; Si 5.64 1.69 5.86; Si -1.89 -4.93 -6.91; Si -0.01 4.52 7.56; Si -0.01 -2.10 -8.67; Co 0.00 0.21 -8.93; Si 0.00 -3.39 8.36; Si 1.88 2.84 8.37; Si -1.90 2.84 8.37; Co 3.74 3.55 -7.48; Si 0.00 1.15 9.07; Si -1.89 -6.20 6.67; Si 5.64 -0.41 -7.68; Si -5.66 -0.41 -7.67; Si -5.64 -1.71 7.55; Co 3.74 0.15 -8.90; Co -3.78 0.15 -8.90; Co -5.65 0.60 7.84; Si 3.75 -2.13 -8.67; Si -3.77 -2.13 -8.67; Co 5.63 0.58 7.89; Si -3.77 -3.39 8.36; Si 1.87 4.13 -8.67; Si 3.74 1.15 9.07; Si -3.77 1.15 9.07; Si -0.02 2.54 -9.58; Si 1.86 -0.51 9.79; Si 1.88 0.89 -9.83; Si -1.88 -0.55 9.86; Si -1.90 0.82 -9.86; Co -0.01 3.39 9.62; Co 1.87 -2.83 9.63; Co -1.88 -2.84 9.62; Si -1.90 -3.69 -9.58; Si 3.76 2.49 -9.47; Si -3.76 2.49 -9.47; Si -1.88 -5.08 9.08; Co 3.75 3.40 9.62; Co -1.88 -6.02 -8.93; Si 0.12 -0.87 -10.93; Si -0.09 -2.25 10.82; Co 0.01 0.06 11.13; Si -5.65 -0.51 9.79; Si -5.64 0.89 -9.83; Si 5.63 -0.55 9.86; Si 5.61 0.82 -9.86; Co 0.05 -3.25 -10.99; Si 3.62 -0.90 -10.92; Co 1.93 2.99 -10.99; Co -1.96 2.93 -11.04; Si -3.89 -0.90 -10.92; Si -3.70 -2.27 10.80; Si 1.79 3.98 10.82; Si 3.82 -2.27 10.80; Co 3.72 0.01 11.12; Co -3.80 0.01 11.12; Si -0.02 2.43 11.73; Co -3.84 -3.30 -11.04; Co 1.87 -1.67 11.89; Si -1.90 0.63 12.08; Si 1.87 0.79 12.07; Si 2.00 5.36 -10.93; Si -3.74 2.29 11.61; Si 3.77 2.29 11.61; Si -1.90 -3.81 11.73; Co -1.86 -6.17 11.13; Co -5.65 -1.67 11.89; Si 5.62 0.63 12.08; Si -5.65 0.79 12.07"}, "run_times": ["relaxations with the learned potential PET-MAD, which propose the guest's sites, 3 runs (96 to 180 atoms): 38 to 790 s each on 16 vCPUs (AMD EPYC).", "r²SCAN relaxation, 13 runs (96 to 180 atoms): 70 to 875 s each on 8 vCPUs (AMD EPYC, Intel Xeon).", "r²SCAN single point, with a search for lower electronic states, in the DFT code, 2 runs (96 atoms): 477 to 795 s each on 8 vCPUs (AMD EPYC).", "PBEsol stresses of the perfect crystal, for its lattice, in the DFT code (3 atoms): 6 s on 16 vCPUs (AMD EPYC).", "PBEsol single point, with a search for lower electronic states, in the DFT code, 2 runs (96 atoms): 176 to 221 s each on 8 vCPUs (AMD EPYC).", "RPBE stresses of the perfect crystal, for its lattice, in the DFT code (3 atoms): 6 s on 16 vCPUs (AMD EPYC).", "RPBE single point, with a search for lower electronic states, in the DFT code, 2 runs (96 atoms): 163 to 270 s each on 8 vCPUs (AMD EPYC).", "r²SCAN single point, with a search for lower electronic states, in the DFT code, 11 runs (180 atoms): 50 to 153 s each on one H200.", "PBEsol single point, with a search for lower electronic states, in the DFT code, 4 runs (180 atoms): 21 to 36 s each on one H200.", "RPBE single point, with a search for lower electronic states, in the DFT code, 3 runs (180 atoms): 30 to 45 s each on one H100.", "RPBE single point, with a search for lower electronic states, in the DFT code, 2 runs (180 atoms): 23 to 49 s each on one H200.", "r²SCAN relaxation (180 atoms): 28 s on one H100.", "r²SCAN relaxation, 5 runs (180 atoms): 367 to 2,699 s each on 16 vCPUs (AMD EPYC, Intel Xeon).", "r²SCAN relaxation, 3 runs (180 atoms): 16 to 33 s each on one H200.", "r²SCAN single point, with a search for lower electronic states, in the DFT code (180 atoms): 3,658 s on 32 vCPUs (Intel Xeon).", "r²SCAN single point, with a search for lower electronic states, in the DFT code, in which at least one calculation stopped for want of memory: 663 s on 32 vCPUs (AMD EPYC 9755).", "r²SCAN single point, with a search for lower electronic states, in the DFT code (180 atoms): 1,436 s on 60 vCPUs (Intel Xeon).", "PBEsol single point, with a search for lower electronic states, in the DFT code (180 atoms): 41 s on one H100."]}